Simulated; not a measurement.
{"formula": "La2MgRhO6", "space_group": "P2_1/c", "property": "Bader charges", "method": {"name": "r²SCAN, with Bader's analysis of the density", "program": "our DFT code", "known_error": "In our tests on over 100 crystals, our DFT code's and VASP's mean charges of an element differed by 0.01 e in the median, and by about 0.3 e at most, in perchlorates, where our DFT code's match a calculation with all the electrons."}, "notes": ["A Bader charge is not an oxidation state: in a salt it's usually smaller, and in an alloy it also counts how the atoms share the space.", "Our own script averages the atoms' charges, and gives any maximum of the density on a bond between two like atoms of a non-metal or metalloid to those atoms.", "The remaining notes are on the crystal's structure and ground state.", "r²SCAN can choose the wrong magnetic order, or give one to a crystal that really has none."], "caution": "The crystal's structure or ground state is in some doubt; see the notes after the results.", "structure": {"cell": {"a": 5.583, "b": 5.621, "c": 9.595, "beta": 125.2}, "sites": [["La", "4e", 0.2393, 0.0388, 0.7487], ["Mg", "2a", 0, 0, 0], ["Rh", "2d", 0.5, 0, 0.5], ["O", "4e", 0.1673, 0.2113, 0.4549], ["O", "4e", 0.2531, 0.7176, 0.459], ["O", "4e", 0.3319, 0.0162, 0.2538]], "relaxed_in": "r²SCAN", "starting_structure": "a measured one from the Crystallography Open Database"}, "values": {"mean_charges_e": {"La": 2.15, "Mg": 1.76, "Rh": 1.59, "O": -1.27}, "mean_basin_volumes_Å3": {"La": 17.5, "Mg": 4.4, "Rh": 10.5, "O": 12.2}}, "ground_state": {"method": "r²SCAN", "program": "our DFT code", "energy_above_hull_meV_per_atom": 0, "magnetic_order": "ferromagnetic", "kind_of_order_is_decided_in_this_method": false}, "notes_on_the_results": {"notes": ["The remaining notes are on the crystal's structure and ground state.", "The magnetic order is undecided, since the lowest states are too close to rank with confidence.", "The gap depends on the order: in r²SCAN and on the same k-points, another state, with opposed spins and no net moment, has a gap of 0.28 eV.", "Without a U, the gap in r²SCAN of a compound with moments on an open d shell can be several times too narrow.", "The ground state leaves out spin–orbit coupling, which is strong on Rh, and can change or remove the moments, and with them the order and any gap."]}, "run_times": {"this_property": ["Our DFT code, r²SCAN single point with Bader charges (20 atoms, 448 k-points, spin-polarised): 2.1 min on 16 vCPUs (Intel Xeon)."]}}